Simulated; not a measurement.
{"formula": "V3WFe2", "space_group": "Cmmm", "property": "electric field gradients and quadrupole couplings", "method": {"name": "r²SCAN", "program": "dft", "known_error": "In our tests on 74 crystals, none a known magnet or with a U, 83 quadrupole couplings lay typically 10% from the measured ones, but small ones can be far off, and in four salts with nearly degenerate d orbitals Fe's Mössbauer splittings were mostly 1.6 to 3 times too large."}, "notes": ["The gradients are for atoms at rest. Vzz is the tensor's principal value of largest size. A coupling is the size of eQVzz/h, for the isotope's tabulated quadrupole moment Q (Stone, IAEA, INDC(NDS)-0833, 2021). A site's number counts its element's sites in the structure's order.", "Spin–orbit coupling is left out, which can move the gradients at and beside W. In our tests it moved some heavy elements' by next to nothing, and Bi's in Bi₂Se₃ by over half.", "At W, Fe1, Fe2 and Fe3, a coarser mesh of k-points may change the gradient by up to a quarter, or by 0.04 × 10²¹ V/m² where it is small.", "We haven't compared a gradient at W with measurement, so the known error doesn't cover it.", "The gradients are those of the magnetic state, whose order, uneven filling of the orbitals or slight distortion can give a site a gradient or an asymmetry that the structure's symmetry forbids. Where it makes a site's atoms differ, the largest is given. An NQR line leaves out the hyperfine field of that order, which would split it.", "The remaining notes are on the crystal's structure and ground state.", "r²SCAN puts the magnetic metals Cr, Fe and Co too low in energy beside many of their compounds, so one that has been made can seem unstable, most of all where that element is among its competing phases.", "r²SCAN can give a metal moments that are too large, or that the real one lacks, and can choose the wrong order."], "caution": "Some of these results are doubtful; see the notes after them.", "structure": {"cell": {"a": 4.234, "b": 12.687, "c": 5.931}, "sites": [["V", "4k", 0, 0, 0.2564], ["V", "8n", 0, 0.3346, 0.2554], ["W", "4i", 0, 0.1642, 0], ["Fe", "2b", 0.5, 0, 0], ["Fe", "2c", 0.5, 0, 0.5], ["Fe", "4j", 0, 0.1666, 0.5]], "relaxed_in": "r²SCAN", "starting_structure": "a guess, made by putting other elements into a known structure and scaling its cell"}, "values": {"sites": {"V1": {"Vzz_1e21_V_per_m2": -1.27, "asymmetry": 0.47, "Vzz_axis": "along b", "isotope": "51V", "quadrupole_coupling_size_MHz": 1.6, "highest_NQR_line_MHz": 0.335}, "V2": {"Vzz_1e21_V_per_m2": -0.8, "asymmetry": 0.82, "Vzz_axis": "along a", "isotope": "51V", "quadrupole_coupling_size_MHz": 1.01, "highest_NQR_line_MHz": 0.201}, "W": {"Vzz_1e21_V_per_m2": 5.74, "asymmetry": 0.18}, "Fe1": {"Vzz_1e21_V_per_m2": 2.31, "asymmetry": 0.2}, "Fe2": {"Vzz_1e21_V_per_m2": 0.44, "asymmetry": 0.75}, "Fe3": {"Vzz_1e21_V_per_m2": -2.21, "asymmetry": 0.09}}}, "ground_state": {"method": "r²SCAN", "program": "dft", "energy_above_hull_meV_per_atom": 61, "magnetic_order": "ferrimagnetic"}, "notes_on_the_results": {"notes": ["At V2, a coarser mesh of k-points changes the gradient by 6%.", "By Löwdin's projections, V1's d orbitals hold 3.96 electrons, and dxy + dx²−y² − (dxz + dyz)/2 − dz² is −0.09, with z along the axis of Vzz; V2's d orbitals hold 3.95 electrons, and dxy + dx²−y² − (dxz + dyz)/2 − dz² is −0.04, with z along the axis of Vzz. These counts move charge from anions to cations, so they compare only between sites with like neighbours, and to about 0.03 electron. A positive imbalance makes Vzz more positive, but uneven p orbitals, which aren't counted, often outweigh it.", "Where the asymmetry is near 1, Vzz's sign and axis say little."]}, "run_times": {"this_property": ["r²SCAN single point with electric field gradients, 2 runs (12 atoms, spin-polarised): 70 s (540 k-points) and 94 s (1,200 k-points) on 16 vCPUs (Intel Xeon).", "r²SCAN single point (12 atoms, 540 k-points, spin-polarised): 81 s on 16 vCPUs (Intel Xeon).", "Together these used 65 vCPU-minutes."]}}